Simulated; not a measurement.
{"formula": "C6H16N2O7P2Zn", "space_group": "P-1", "property": "orbital make-up of the electronic states", "method": {"name": "r²SCAN+rVV10, with Löwdin's projections of the states", "program": "our DFT code", "known_error": "In our tests on 61 crystals, our DFT code and VASP agreed within 0.05 eV on a centre and 1 point on a share nine times in ten, but another choice of orbitals often changes a share by 10 to 60% of itself, and typically moves a centre by 0.1 eV, or by 0.3 for an early metal's d and 0.7 for a metal's p."}, "notes": ["Our DFT code projects the states on free atoms' orbitals, made orthogonal by Löwdin's method, and our own script averages over energy, so counts and shares are approximate.", "A shell's centre is the mean energy of the middle 80% of its filled states, over all its element's atoms, and its marks are the means around their 10% and 90% points. Its count includes its share of the bonds, so a formally empty shell has one too.", "In our tests against measurement (in arXiv:1505.05245 and arXiv:2007.11150), r²SCAN put the d states of Zn and Cd 1.6 to 3.2 eV too high.", "Energies are from the valence-band top, and states are counted down to −12 eV, or −17 for Zn 3d. A shell may have gaps between its marks, so its centre is a mean and needn't be a level. Weight in a distant band can pull a mark far out, and the centre too.", "The shares of the highest filled and the lowest empty state are means over any states that are degenerate with them. Those within 0.3 eV can differ, since a flatter band nearby can outweigh that state.", "The remaining notes are on the crystal's structure and ground state.", "The gap in r²SCAN+rVV10 is typically 20 to 30% too narrow, by our tests."], "caution": "Some of these results are doubtful; see the notes after them.", "structure": {"cell": {"a": 8.307, "b": 8.695, "c": 8.796, "alpha": 64.4, "beta": 86.28, "gamma": 79.35}, "sites": [["N", "2i", 0.1413, 0.4713, 0.4019], ["N", "2i", 0.3514, 0.9731, 0.0943], ["H", "2i", 0.0211, 0.2842, 0.389], ["H", "2i", 0.0772, 0.2471, 0.5962], ["H", "2i", 0.0928, 0.5633, 0.2815], ["H", "2i", 0.1099, 0.93, 0.1391], ["H", "2i", 0.163, 0.9202, 0.6303], ["H", "2i", 0.1924, 0.4671, 0.6334], ["H", "2i", 0.1947, 0.9851, 0.2864], ["H", "2i", 0.2273, 0.6556, 0.4566], ["H", "2i", 0.2658, 0.947, 0.8887], ["H", "2i", 0.2958, 0.2926, 0.3339], ["H", "2i", 0.3202, 0.1518, 0.8405], ["H", "2i", 0.3239, 0.8372, 0.5895], ["H", "2i", 0.3621, 0.3084, 0.5153], ["H", "2i", 0.3897, 0.8373, 0.1702], ["H", "2i", 0.444, 0.1928, 0.0715], ["H", "2i", 0.4737, 0.0132, 0.2722], ["Zn", "2i", 0.2562, 0.5726, 0.9252], ["C", "2i", 0.026, 0.3447, 0.4742], ["C", "2i", 0.143, 0.5642, 0.5107], ["C", "2i", 0.1832, 0.0161, 0.1525], ["C", "2i", 0.3091, 0.3809, 0.3885], ["C", "2i", 0.3554, 0.012, 0.9117], ["C", "2i", 0.4765, 0.0528, 0.1363], ["P", "2i", 0.0755, 0.2399, 0.0468], ["P", "2i", 0.4467, 0.5251, 0.256], ["O", "2i", 0.0276, 0.2807, 0.8689], ["O", "2i", 0.0719, 0.7643, 0.8363], ["O", "2i", 0.1909, 0.3527, 0.0584], ["O", "2i", 0.2503, 0.9485, 0.5489], ["O", "2i", 0.3723, 0.6184, 0.0782], ["O", "2i", 0.3952, 0.6033, 0.7323], ["O", "2i", 0.4645, 0.6584, 0.3182]], "relaxed_in": "r²SCAN+rVV10", "starting_structure": "a measured one from the Crystallography Open Database"}, "values": {"filled_shells": {"N 2p": {"electrons_per_atom": 3.3, "centre_eV": -6.84, "lower_mark_eV": -11.1, "upper_mark_eV": -2.8}, "H 1s": {"electrons_per_atom": 0.6, "centre_eV": -5.57, "lower_mark_eV": -10.4, "upper_mark_eV": -3.1}, "Zn 3d": {"electrons_per_atom": 9.9, "centre_eV": -3.9, "lower_mark_eV": -5.5, "upper_mark_eV": -1.7}, "C 2p": {"electrons_per_atom": 3.0, "centre_eV": -5.1, "lower_mark_eV": -8.7, "upper_mark_eV": -2.4}, "P 3p": {"electrons_per_atom": 1.3, "centre_eV": -4.87, "lower_mark_eV": -8.0, "upper_mark_eV": -2.5}, "O 2p": {"electrons_per_atom": 5.1, "centre_eV": -2.61, "lower_mark_eV": -6.4, "upper_mark_eV": -0.5}}, "shares_within_0.3_eV_of_the_valence_band_top_percent": {"O 2p": 88, "Zn 3d": 5, "C 2p": 3, "N 2p": 2, "H 1s": 1, "the rest": 2}, "shares_within_0.3_eV_of_the_conduction_band_bottom_percent": {"H 1s": 27, "O 2p": 6, "C 2p": 6, "P 3p": 3, "N 2p": 1, "the rest": 57}, "shares_of_the_highest_filled_state_percent": {"O 2p": 79, "C 2p": 7, "Zn 3d": 5, "N 2p": 5, "H 1s": 2, "the rest": 2}, "shares_of_the_lowest_empty_state_percent": {"H 1s": 30, "O 2p": 5, "C 2p": 5, "P 3p": 2, "N 2p": 1, "the rest": 57}}, "ground_state": {"method": "r²SCAN+rVV10", "program": "our DFT code", "energy_above_hull_meV_per_atom": 131, "magnetic_order": "none"}, "notes_on_the_results": {"notes": ["What a shell has below the lowest energy that is counted, as in the 2s bands of N, O and F, is left out, so its count can be short. That limit may run through a band here, so the marks and centres of N 2p and H 1s may depend on it.", "The rest of the states lies in shells that aren't named, such as most elements' outer s, or in no orbital, as between the atoms. At the conduction-band bottom it is so large that the named shells are a poor description. Most metals' empty p shells aren't projected on, so their neighbours' counts and shares take in part of that weight."]}, "run_times": {"this_property": ["Our DFT code, r²SCAN+rVV10 single point with density of states (68 atoms, 48 k-points, 7×7×7 k-mesh for the density of states): 4.7 min on 16 vCPUs (AMD EPYC)."]}}